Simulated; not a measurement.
{"formula": "SrAtF", "space_group": "P4/nmm", "property": "relaxed structure and formation energy", "method": {"name": "r²SCAN+rVV10", "program": "our DFT code", "known_error": "On layered crystals in our tests, it missed measured formation enthalpies by 0.08 eV per atom and volumes by 1.9% on average; but in 131 F-rich crystals, r²SCAN+rVV10, mostly without a U, made every volume smaller than the measured one, by 6% on average."}, "notes": ["A learned potential took the relaxation's first steps, and DFT finished it. No distortion of lower symmetry was looked for, except any that an order of spins or orbitals brings, so the crystal may be unstable against one.", "The values with spin–orbit coupling rest on a further run, with no atom moved. All the others leave it out. In our tests on six compounds, our DFT code and VASP differed by 0.01 eV per atom on average in the coupling's effect on the formation energy.", "The hull is built from a list of measured and predicted phases of these elements, in the same method. Most of those were relaxed by a learned potential and then loosely by DFT, which in a few left the potential's cell as it was.", "Our list of phases has no other structure of this formula, so none was compared.", "Nearly all the compounds of At from which the hull is built are copies of like elements' compounds, so a missing competing phase is likelier than usual.", "Spin–orbit coupling, left out unless a result names it, is strong in At. In our r²SCAN tests it raised four astatides' formation energies by 0.2 eV per At atom, lowered KAtF₄'s by as much, and narrowed the astatides' gaps by up to 0.9 eV.", "Astatine has no stable isotope, so this crystal is radioactive.", "The gap in r²SCAN+rVV10 is typically 20 to 30% too narrow, by our tests.", "With spin–orbit coupling a gap in r²SCAN+rVV10 is usually too narrow, so it needn't be nearer the real one than the gap without."], "values": {"formation_energy_eV_per_atom": -3.032, "energy_above_hull_meV_per_atom": 0, "band_gap_eV": 3.9, "gap_is_direct": true, "least_direct_gap_eV": 3.9, "density_g_per_cm3": 6.23, "volume_Å3_per_atom": 28.12, "magnetic_order": "none", "formation_energy_with_spin_orbit_eV_per_atom": -2.955, "band_gap_with_spin_orbit_eV": 3.04, "least_direct_gap_with_spin_orbit_eV": 3.04, "dimensions_of_bonding": 2, "is_polar": false, "nearest_neighbours_Å": {"Sr–F": 2.5, "Sr–At": 3.49}, "neighbours": {"Sr": "4 F at 2.50 Å and 4 At at 3.49 Å [SrF₄At₄ square antiprism; 1 more At at 4.34 Å]", "At": "4 Sr at 3.49 Å", "F": "4 Sr at 2.50 Å"}, "shortest_distances_of_other_pairs_Å": {"Sr–Sr": 3.99}, "lowest_mixture_of_other_formulas": [{"formula": "SrF2", "space_group": "Fm-3m", "share_of_atoms": 0.5, "formation_energy_eV_per_atom": -4.284, "structure_is_from": "the Materials Project"}, {"formula": "SrAt2", "space_group": "P-3m1", "share_of_atoms": 0.5, "formation_energy_eV_per_atom": -1.669, "structure_is_by_analogy": true}], "energy_above_that_mixture_meV_per_atom": -55}, "structure": {"origin_choice": 2, "cell": {"a": 4.281, "c": 9.205}, "sites": [["Sr", "2c", 0.25, 0.25, 0.1412], ["At", "2c", 0.25, 0.25, 0.67], ["F", "2a", 0.75, 0.25, 0]], "relaxed_in": "r²SCAN+rVV10", "before_relaxation": {"source": "a guess, made by putting other elements into another crystal's structure, with its cell estimated from like compounds, by learned potentials and a fit to DFT's volumes", "space_group": "P4/nmm", "origin_choice": 2, "cell": {"a": 4.357, "c": 9.351}, "sites": [["Sr", "2c", 0.25, 0.25, 0.1374], ["At", "2c", 0.25, 0.25, 0.6677], ["F", "2a", 0.75, 0.25, 0]]}}, "notes_on_the_results": {"notes": ["Through its 4 F, Sr shares edges with 4 Sr, and corners with 4 Sr (Sr–F–Sr 117°). That count leaves out At.", "The strongest bonds, judged by their lengths, form layers, and the shortest contact between those is At–At at 4.35 Å.", "The formation energy is relative to fcc Sr (ferromagnetic in r²SCAN+rVV10, unlike the real metal; the moments lower that metal by about 8 meV per Sr atom), solid At₂ (a calculated form, as the solid has never been made) and F₂ molecules.", "The relaxed crystal is itself among the listed phases, one built by analogy with a form of SrIF.", "No moments survive from a start with parallel spins.", "The band gap is direct, at Γ."]}, "run_times": {"relaxation_and_ground_state": ["The learned potential PET-MAD, first guess at the structure, which DFT may not use (6 atoms): 14 s on 4 vCPUs (AMD EPYC).", "Our DFT code, r²SCAN+rVV10 single point, 2 runs (6 atoms): 17 s (75 k-points) and 32 s (64 k-points, spin-polarised) on 4 vCPUs (Intel Xeon).", "Our DFT code, r²SCAN+rVV10 relaxation, 2 runs (6 atoms): 18 s (216 k-points, 2 steps) and 6.3 min (64 k-points, 24 steps) on 4 vCPUs (Intel Xeon).", "Our DFT code, r²SCAN+rVV10 single point with band energies, 2 runs (6 atoms, 64 k-points): 9 s (bands at 59 k-points) and 9 s (bands at 10 k-points) on 4 vCPUs (Intel Xeon).", "Our DFT code, r²SCAN+rVV10+SOC single point with band energies (6 atoms, 75 k-points, bands at 10 k-points): 35 s on 4 vCPUs (Intel Xeon).", "Our DFT code, r²SCAN+rVV10+SOC single point with band energies (6 atoms, 75 k-points, with a search for the band edges over many further k-points): 52 s on 16 vCPUs (Intel Xeon).", "Together these used 48 vCPU-minutes."]}}